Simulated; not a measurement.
{"formula": "Ti6PtZn", "space_group": "Pm-3", "property": "magnetic ordering temperature, exchange couplings and magnons", "method": {"name": "r²SCAN linear response, with a classical Monte Carlo", "program": "The DFT code and UppASD 6.0.2"}, "notes": ["The spins are turned slightly, with all the electrons free to relax, and the energy is mapped on E = −Σ J e·e over pairs of unit vectors, so a positive J favours parallel spins.", "The model leaves out anisotropy, which can hold a collinear order against a small gain.", "The Curie–Weiss temperature is much rougher than an ordering temperature, and can have the wrong sign where couplings compete.", "A coupling's neighbours are the number of such pairs that an atom of its first site has, on average.", "The values leave out spin–orbit coupling."], "caution": "Some of these results are doubtful; see the notes after them.", "values": {"neel_temperature_K": null, "mean_field_temperature_K": null, "curie_weiss_temperature_K": 131, "model_keeps_the_order": false, "magnon_bandwidth_meV": null, "mean_spins_with_what_they_induce_μB": {"Ti": 0.51}, "chief_couplings": [{"pair": "Ti–Ti", "distance_Å": 2.52, "neighbours": 1, "spins": "parallel", "J_meV": 12.6}, {"pair": "Ti–Ti", "distance_Å": 2.52, "neighbours": 1, "spins": "opposed", "J_meV": 6.7}, {"pair": "Ti–Ti", "distance_Å": 3.09, "neighbours": 8, "spins": "half opposed", "J_meV": {"from": -0.6, "to": 0.2}}, {"pair": "Ti–Ti", "distance_Å": 4.71, "neighbours": 16, "spins": "half opposed", "J_meV": {"from": 0.3, "to": 1.6}}, {"pair": "Ti–Ti", "distance_Å": 5.04, "neighbours": 2, "spins": "opposed", "J_meV": -5.1}, {"pair": "Ti–Ti", "distance_Å": 5.04, "neighbours": 4, "spins": "opposed", "J_meV": 0.3}, {"pair": "Ti–Ti", "distance_Å": 5.63, "neighbours": 8, "spins": "half opposed", "J_meV": {"from": -1.1, "to": 1.5}}, {"pair": "Ti–Ti", "distance_Å": 7.56, "neighbours": 2, "spins": "half opposed", "J_meV": -1.3}, {"pair": "Ti–Ti", "distance_Å": 7.56, "neighbours": 8, "spins": "half opposed", "J_meV": -0.1}, {"pair": "Ti–Ti", "distance_Å": 10.08, "neighbours": 2, "spins": "parallel", "J_meV": 1.0}, {"pair": "Ti–Ti", "distance_Å": 10.08, "neighbours": 4, "spins": "parallel", "J_meV": 0.1}]}, "structure": {"cell": {"a": 5.038}, "sites": [["Ti", "6f", 0.2507, 0, 0.5], ["Pt", "1a", 0, 0, 0], ["Zn", "1b", 0.5, 0.5, 0.5]], "relaxed_in": "r²SCAN", "starting_structure": "a calculated one from the Open Quantum Materials Database"}, "ground_state": {"method": "r²SCAN", "program": "dft", "energy_above_hull_meV_per_atom": 14, "magnetic_order": "antiferromagnetic"}, "notes_on_the_results": {"notes": ["With all its spins parallel, the crystal lies 5.3 meV per spin above this order in r²SCAN, which is far more than in the model. So its spins don't follow the model, and none of these values can be relied on.", "In this calculation it is a metal.", "All of one atom's couplings add up to: Ti +26.7 meV. In such a sum each counts as positive where it favours this order. The model fades them out between 12 and 24 Å, and each sum is of the faded ones, though the chief couplings are given whole. Pairs that the crystal's symmetry relates have different couplings in this order, which no Heisenberg model on a rigid lattice would give. One cause may be that the order strains the cell, so that the pairs' lengths differ from those listed by up to 0.04 Å. The couplings are therefore averaged, and then add up to: Ti +22.0 meV. In the model, parallel spins lie 6.0 meV per spin below this order, with the structure held.", "Cooled in UppASD, the model ends in another collinear order, 6.0 meV per spin below this order. That gain is 35.2% of the cooled state's energy. In that state the Ti–Ti pairs at 4.71 Å that are opposed in this order have a mean cosine of +1.00, and the Ti–Ti pairs at 5.04 Å that are opposed in this order have a mean cosine of +1.00. That is for the averaged couplings. With those that were calculated, a small turn lowers this order's energy markedly, so a canted state or another order may lie lower.", "In a classical Monte Carlo (UppASD) the cooled state orders at 97 K, against 131 K in mean field. Since that state isn't the collinear order that was calculated, neither of its temperatures is given as a value. Couplings from small turns may not hold so far from the calculated order, so they suggest only that turning some spins would lower it. Moments this small change their size as they turn, which the model leaves out, so the temperatures may be wrong by a factor of two or more.", "The response is on a k-mesh of 343 points, with a smearing of 0.1 eV.", "A metal's distant couplings converge slowly. In our test on 142 metals of up to 16 atoms, by the force theorem, a k-mesh 1.5 times as fine, with the couplings faded out by 36 Å, changed the mean-field temperature by a median 1%. It changed those stiffnesses and magnon speeds that we would give as values by a median 3%, and one in ten by over 14%, and it reversed the order's stability against small turns in 9 of the metals.", "The remaining notes are on the crystal's structure and ground state.", "DFT often gives a metal weak moments that the real one lacks, so this one's may not be real.", "In its magnetic order, a distortion strains the crystal by up to 0.2% and shifts atoms by up to 0.01 Å, which is averaged out in the structure that is given."]}, "run_times": {"this_property": ["r²SCAN single point (16 atoms, 4×4×4 k-mesh, spin-polarised, light settings): 13 s on 4 vCPUs (AMD EPYC).", "r²SCAN single point with exchange couplings (16 atoms, 7×7×7 k-mesh, spin-polarised): 59 min on 16 vCPUs (Intel Xeon).", "UppASD, classical Heisenberg Monte Carlo temperature scan with the model's ground state (12 spins and 16,308 couplings per cell, supercells of some thousands of spins): 11 min on 4 vCPUs (AMD EPYC).", "Together these used 17 vCPU-hours."]}}